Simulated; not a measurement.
{"formula": "U2AsN2", "space_group": "P-3m1", "property": "band gap", "method": {"name": "HSE06, without phonons or spin–orbit coupling", "program": "dft"}, "notes": ["HSE06 exaggerates a metal's splitting of the spins, and can make a half-metal of one that really has no such gap, or no moments.", "The calculation keeps the crystal's symmetry, so it could miss a gap that needs orbitals or charges to order, or atoms to pair.", "The remaining notes are on the crystal's structure and ground state.", "A partly filled 5f shell has several states in r²SCAN, and a calculation can end in one that is up to 0.1 eV per atom above the lowest, with another gap and another ranking of the magnetic orders. In our tests, r²SCAN's volumes for metals with moments on uranium ran from 4% too small to 7% too large. In our tests against measurement, r²SCAN bound U₂N₃ too strongly, by 0.12 to 0.15 eV per atom, though it had UN's formation energy right.", "DFT can miss strong correlation in the 5f bands of uranium, so the real states at the Fermi level may be quite different.", "r²SCAN can give a metal moments that are too large, or that the real one lacks, and can choose the wrong order."], "caution": "Some of these results are doubtful; see the notes after them.", "values": {"band_gap_eV": 0.0, "gap_of_one_spin_eV": 1.41}, "structure": {"cell": {"a": 3.84, "c": 6.803}, "sites": [["U", "2d", "1/3", "2/3", 0.2915], ["As", "1a", 0, 0, 0], ["N", "2d", "1/3", "2/3", 0.6265]], "relaxed_in": "r²SCAN", "starting_structure": "a calculated one from the Materials Project"}, "ground_state": {"method": "r²SCAN", "program": "dft", "energy_above_hull_meV_per_atom": 0, "band_gap_eV": 0.0, "band_gap_with_spin_orbit_eV": 0.0, "magnetic_order": "ferromagnetic"}, "notes_on_the_results": {"notes": ["It is a half-metal in HSE06: the minority spin has a gap of 1.41 eV, with the Fermi level about 0.7 eV above the gap's lower edge.", "HSE06's state is the lower of two that were found with the d or f orbitals filled differently, by 21 meV per atom.", "In r²SCAN it is a half-metal too.", "The remaining notes are on the crystal's structure and ground state.", "Learned potentials relaxed some other structures of this formula and put them higher, and DFT didn't calculate them, so one may still be lower.", "The ground state's moments on uranium are the spins alone, without the orbital moments that spin–orbit coupling brings. The real moments on uranium, and their order, may be quite different, and in many such metals they vanish."], "on_the_method": {"known_error": "In our tests HSE06 and r²SCAN disagreed on which magnets are half-metals, as on Co₂MnSi and Co₂FeSi, and we have no test of one spin's gap against measurement."}}, "run_times": {"this_property": ["HSE06 single point with band energies, 2 runs (5 atoms, 196 k-points, bands at 13 k-points, spin-polarised): 3.5 to 20 min each on 16 vCPUs (AMD EPYC).", "PBEsol+U single point, 7 runs (5 atoms, 36 k-points, spin-polarised): 3 to 48 s each on 4 vCPUs (AMD EPYC), summing to 2.9 min.", "PBEsol+U search for the lowest filling of the orbitals (5 atoms, 36 k-points, spin-polarised, light settings): 57 s on 4 vCPUs (AMD EPYC).", "HSE06 single point with band energies, with its SCF unconverged, 4 runs (5 atoms, 196 k-points, bands at 13 k-points, spin-polarised): 51 to 72 s each on 16 vCPUs (AMD EPYC), summing to 4.0 min.", "Together these used 7.5 vCPU-hours."]}}